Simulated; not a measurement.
{"formula": "Ag3CuS2", "space_group": "I4_1/amd", "property": "relaxed structure and formation energy", "method": {"name": "r²SCAN", "program": "dft", "known_error": "On compounds other than oxides and halides in our tests, it missed measured formation enthalpies by 0.06 eV per atom and volumes by 1.6% on average. Its competing phases and elements may have used any of our builds. Put on one zero, their energies agreed within 0.13 meV per atom in nine of ten, but about one magnetic run in fifty ended in another state."}, "notes": ["A learned potential took the relaxation's first steps, and DFT finished it. No distortion of lower symmetry was looked for, except any that an order of spins or orbitals brings, so the crystal may be unstable against one.", "The hull is built from a list of measured and predicted phases of these elements, in the same method. Most of those were relaxed by a learned potential and then loosely by DFT, which in a few left the potential's cell as it was.", "In our tests the cohesive energies of 22 transition metals missed by 0.4 eV per atom on average, and a compound carries its elements' errors in proportion.", "A label such as Ag1 counts that element's sites, in the structure's order.", "The formation energy is relative to fcc Ag, fcc Cu and orthorhombic S₈.", "A real form can lie above another if it is made at high pressure or temperature. DFT can also misrank two forms, as r²SCAN puts rutile above anatase, and hcp Co above bcc.", "r²SCAN puts Cu's and Ag's filled d levels too high, so such a compound's gap is typically 0.6 to 1.1 eV too narrow, and can close."], "caution": "Some of these results are doubtful; see the notes after them.", "values": {"formation_energy_eV_per_atom": -0.129, "energy_above_hull_meV_per_atom": 31, "cohesive_energy_eV_per_atom": 3.2, "band_gap_eV": 0.47, "gap_is_direct": true, "least_direct_gap_eV": 0.47, "density_g_per_cm3": 6.82, "volume_Å3_per_atom": 18.32, "magnetic_order": "none", "dimensions_of_bonding": 3, "is_polar": false, "nearest_neighbours_Å": {"Cu–S": 2.16, "Ag–S": 2.57}, "neighbours": {"Ag1": "6 S (2 at 2.57 and 4 at 3.04 Å, the nearest two 180° apart) and 4 Ag at 3.14 Å [AgS₆ octahedron, uneven bonds, angles 81 to 99°]", "Ag2": "4 S (2 at 2.58 and 2 at 2.95 Å), 4 Cu (2 at 2.88 and 2 at 3.34 Å) and 6 Ag (2 at 3.14, 2 at 3.15 and 2 at 3.22 Å)", "Cu": "2 S at 2.16 Å (173° apart) and 8 Ag (4 at 2.88 and 4 at 3.34 Å)", "S": "1 Cu at 2.16 Å and 7 Ag (3 at 2.57 to 2.58 and 4 at 2.95 to 3.04 Å)"}, "shortest_distances_of_other_pairs_Å": {"Cu–Cu": 3.63}, "lowest_mixture_of_other_formulas": [{"formula": "Ag2S", "space_group": "Cmcm", "share_of_atoms": 0.5, "formation_energy_eV_per_atom": -0.125, "structure_is_from": "the Materials Project"}, {"formula": "CuS", "space_group": "R-3m", "share_of_atoms": 0.333, "formation_energy_eV_per_atom": -0.293, "structure_is_from": "our own calculations"}, {"formula": "Ag", "share_of_atoms": 0.167}], "energy_above_that_mixture_meV_per_atom": 31}, "measured": ["Measured at an unlisted temperature: a = 8.671 Å and c = 11.757 Å (Baker et al., Australian Journal of Chemistry, 1992; COD 9012598). The relaxed volume is 0.5% smaller. In the measured cell, the relaxed fractional coordinates put every atom within 0.11 Å of its measured place. One Ag atom's 2 nearest Cu in the measured crystal lie at a mean of 2.97 Å, and in the relaxed one the same atoms lie at a mean of 2.88 Å. Either the calculation or the measurement may be at fault, since published coordinates are often much less sure than the cell.", "The measured optical gap is 1.05 eV, at room temperature, by diffuse reflectance, on a powder, taken here to be of the form with space group I4_1/amd (Savory et al., Journal of Materials Chemistry A, 2016).", "Measured: band gap 1.05 eV (jalpaite, 298 K, direct).", "Measured: band gap 1.05 eV (room-temperature tetragonal, powder, 300 K, diffuse reflectance).", "Measured: band gap 1.05 eV (tetragonal, 298 K, direct, approximate value).", "Measured: density 6.82 g/cm³ (jalpaite).", "Measured: density 6.827 g/cm³ (jalpaite, X-ray density from cell).", "Measured: optical gap 1.05 eV (jalpaite, I41/amd, optical reflectance).", "Measured: volume 18.41 Å³/atom (diffraction)."], "structure": {"origin_choice": 2, "cell": {"a": 8.537, "c": 12.064}, "sites": [["Ag", "8c", 0, 0, 0], ["Ag", "16g", 0.3153, 0.5653, 0.875], ["Cu", "8e", 0, 0.25, 0.2245], ["S", "16h", 0, -0.0023, 0.2131]], "relaxed_in": "r²SCAN", "before_relaxation": {"source": "a measured one from the Crystallography Open Database", "space_group": "I4_1/amd", "origin_choice": 2, "cell": {"a": 8.671, "c": 11.757}, "sites": [["Ag", "8c", 0, 0, 0], ["Ag", "16g", 0.3119, 0.5619, 0.875], ["Cu", "8e", 0, 0.25, 0.2153], ["S", "16h", 0, 0.001, 0.2125]]}}, "notes_on_the_results": {"notes": ["With a gap as narrow as this crystal's, r²SCAN can put the wrong valley lowest, as it does in Ge.", "Through its 6 S, Ag1 shares faces with 4 Ag, edges with 6 Ag, and corners with 12 Ag (Ag–S–Ag 118 to 146°). Through its 4 S, Ag2 shares faces with 2 Ag, edges with 2 Ag, and corners with 14 Ag (Ag–S–Ag 75 to 146°). That count leaves out Cu.", "Another structure of this formula, one from the Materials Project in space group I4_1/a, lies 19 meV per atom below the crystal. That structure has a formation energy of −0.147 eV per atom and 19.2 Å³ per atom, and is listed with 24 atoms in its primitive cell. On its own mesh of k-points, that structure's gap is 1.4 eV in r²SCAN. The Materials Project or the COD lists a sample in that space group.", "The CuS in the mixture lies 8 meV per atom below a measured form, which is in space group P6_3/mmc (COD 9009723).", "The relaxed crystal is itself among the listed phases, one from the Materials Project, and the Materials Project or the COD lists a sample in its space group.", "No moments survive from a start with parallel spins.", "The band gap is direct, at Γ."]}, "run_times": {"relaxation_and_ground_state": ["r²SCAN single point, 3 runs (24 atoms): from 25 s (5×5×5 k-mesh) to 37 s (128 k-points) on 4 vCPUs (AMD EPYC), summing to 88 s.", "r²SCAN relaxation (24 atoms, 75 k-points, 7 steps): 22 s on 16 vCPUs (AMD EPYC).", "r²SCAN single point with band energies (24 atoms, 75 k-points, bands at 59 k-points): 31 s on 16 vCPUs (AMD EPYC).", "r²SCAN single point with band energies (24 atoms, 75 k-points, bands at 3 k-points): 21 s on 4 vCPUs (AMD EPYC).", "Together these used 21 vCPU-minutes."]}}